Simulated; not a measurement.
{"formula": "Li2MoCl6", "space_group": "R-3", "property": "magnetic ordering temperature, exchange couplings and magnons", "method": {"name": "r²SCAN+U+rVV10 (U = 2.7 eV on Mo) fit to collinear orders' energies, with a classical Monte Carlo", "program": "The DFT code and UppASD 6.0.2", "known_error": "On oxides and fluorides with a U it was mostly too low, and came within a quarter of the measured ordering temperature for 7 of 9 in our first test but only 1 of 11 in a second, where it gave 0.1 to 2 times the measured one, and it was far too high for a ferromagnetic iodide."}, "notes": ["The couplings are from the energies of collinear orders, with the relaxed crystal held. 12 runs were made, in cells of up to 36 atoms. The k-meshes have 12 to 32 points.", "The Curie–Weiss temperature is much rougher than an ordering temperature, and can have the wrong sign where couplings compete.", "A coupling's neighbours are the number of such pairs that an atom of its first site has, on average.", "With the same couplings, quantum spins S would have mean-field and Curie–Weiss temperatures (S + 1)/S times as large as these classical ones.", "With a U the couplings and magnons may still be too strong. Classical spins order too low, which can hide that in the temperature.", "The remaining notes are on the crystal's structure and ground state.", "r²SCAN+U+rVV10 can choose the wrong magnetic order, or give one to a crystal that really has none."], "caution": "The crystal's structure or ground state is in some doubt; see the notes after the results.", "structure": {"cell": {"a": 6.225, "c": 17.212}, "sites": [["Li", "6c", 0, 0, 0.3326], ["Mo", "3a", 0, 0, 0], ["Cl", "18f", -0.002, 0.3162, 0.9206]], "relaxed_in": "r²SCAN+U+rVV10 (U = 2.7 eV on Mo)", "starting_structure": "a calculated one, made by putting other elements into a structure from the Materials Project or the Crystallography Open Database and relaxing it with the learned potential PET-OMat"}, "values": {"curie_temperature_K": 5.2, "mean_field_temperature_K": 7.5, "curie_weiss_temperature_K": 7.5, "model_keeps_the_order": true, "magnon_bandwidth_meV": 4.4, "spin_wave_stiffness_meV_Å2": 9.6, "exchange_stiffness_pJ_per_m": 0.04, "mean_spins_with_what_they_induce_μB": {"Mo": 2.0}, "chief_couplings": [{"pair": "Mo–Mo", "distance_Å": 6.22, "neighbours": 6, "J_meV": -0.04}, {"pair": "Mo–Mo", "distance_Å": 6.77, "neighbours": 6, "J_meV": 0.36}, {"pair": "Mo–Mo", "distance_Å": 9.2, "neighbours": 6, "J_meV": 0.0}]}, "ground_state": {"method": "r²SCAN+U+rVV10", "program": "dft", "energy_above_hull_meV_per_atom": 0, "magnetic_order": "ferromagnetic"}, "notes_on_the_results": {"notes": ["They are fitted to E = −Σ J e·e over pairs of unit vectors, so a positive J favours parallel spins. There are 3 couplings, out to 9.2 Å, which take in those of longer bonds. The fit misses the energies by 0.01 meV per spin, where those energies span 2.2 meV per spin.", "All of one atom's couplings add up to: Mo +1.95 meV.", "In the model this order is stable against every small turn, so no spiral, canting or other order lies lower.", "The magnons are from linear spin-wave theory without anisotropy. Their stiffness is the geometric mean of three principal values that run from 4.9 to 36 meV Å².", "The remaining notes are on the crystal's structure and ground state.", "The gap in r²SCAN+U+rVV10 may be too narrow, but a U on Mo or W can also open a gap in a crystal that is really a metal."]}, "run_times": {"this_property": ["r²SCAN+U+rVV10 single point, 10 runs (spin-polarised): from 11 s (18 atoms, 24 k-points) to 28 s (36 atoms, 12 k-points) on 16 vCPUs, summing to 3.2 min.", "r²SCAN+U+rVV10 single point, 2 runs (18 atoms, 32 k-points, spin-polarised): 16 to 20 s each on 4 vCPUs (Intel Xeon).", "UppASD, classical Heisenberg Monte Carlo temperature scan with the model's ground state and spin waves (1 spin and 9 couplings per cell, supercells of some thousands of spins): 20 s on 16 vCPUs (AMD EPYC).", "Together these used 59 vCPU-minutes."]}}